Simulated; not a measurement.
{"series": "Permittivity and gap: perovskite ATiO₃ with 1 Zn for Ti and 1 O vacancy in 8 formula units, in the lowest arrangement found, stress-free", "what_changes": "A", "about": "These values are gathered from the members' own records, and the series may have further members that aren't given here. A pair of members is compared in the methods that have both. The methods disagree on it if two put it in opposite orders, each by more than any stated margin, and it's otherwise too close to tell if one is within that margin. Signs are counted likewise. A percentage is null where the mean size is within the margin. Agreement between methods doesn't show that they're right.", "quantities": [{"quantity": "1000 over the mean static permittivity", "methods_and_checks": [{"for": ["Ba"], "about": "DFT in VASP at 0 K, in small ordered cells, from structures that the learned potential PET-MAD proposed. Each functional has its own relaxations. A ferroelectric cell's permittivity is that of one frozen domain. So a dopant or strain that makes it more polar can lower it here, and yet raise it at room temperature, by bringing the Curie point nearer. No such permittivity has a check against measurements. Of the checks against measurements that bear on such cells, r²SCAN+rVV10 passed 2 and missed 3, as the members' records say. It missed the check of changes with doping and alloying. A doped cell is one arrangement in one shape of cell, either of which can decide the sign of a change."}, {"for": ["Ca"], "about": "DFT in VASP at 0 K, in small ordered cells, from structures that the learned potential PET-MAD proposed. Each functional has its own relaxations. A ferroelectric cell's permittivity is that of one frozen domain. So a dopant or strain that makes it more polar can lower it here, and yet raise it at room temperature, by bringing the Curie point nearer. No such permittivity has a check against measurements. Of the checks against measurements that bear on such cells, r²SCAN+rVV10 passed 2 and missed 3, as the members' records say. It missed the check of changes with doping and alloying. A doped cell is one arrangement in one shape of cell, either of which can decide the sign of a change. Undoped CaTiO₃'s permittivity in r²SCAN+rVV10 is about 290 to 590 along its axes, against a measured 170 at room temperature (quoted by Železný and others)."}, {"for": ["Sr"], "about": "DFT in VASP at 0 K, in small ordered cells, from structures that the learned potential PET-MAD proposed. Each functional has its own relaxations. A ferroelectric cell's permittivity is that of one frozen domain. So a dopant or strain that makes it more polar can lower it here, and yet raise it at room temperature, by bringing the Curie point nearer. No such permittivity has a check against measurements. Of the checks against measurements that bear on such cells, r²SCAN+rVV10 passed 2 and missed 3, as the members' records say. It missed the check of changes with doping and alloying. A doped cell is one arrangement in one shape of cell, either of which can decide the sign of a change. Undoped SrTiO₃ is slightly ferroelectric here in r²SCAN+rVV10 and PBEsol, but not in the LDA, so a change that undoes this can raise its permittivity. The real crystal isn't polar even when cold, because of its ions' quantum motion, which is left out here."}], "agreement": {"margin": 0.3, "all methods": {"on_each_pair's_order": {"agree": 2, "disagree": 1}}}}, {"quantity": "the permittivity between fields of ±1 MV/cm along the most polarisable axis", "methods_and_checks": ["DFT in VASP at 0 K, in small ordered cells, from structures that the learned potential PET-MAD proposed. Each functional has its own relaxations. Of the checks against measurements that bear on such cells, r²SCAN+rVV10 passed none and missed 1, as the members' records say. A doped cell is one arrangement in one shape of cell, either of which can decide the sign of a change."], "agreement": {"margin": 4.8, "all methods": {"on_each_pair's_order": {"agree": 2, "disagree": 1}}}}, {"quantity": "the gap, in eV", "methods_and_checks": ["DFT in VASP at 0 K, in small ordered cells, from structures that the learned potential PET-MAD proposed. Each functional has its own relaxations, but for the hybrids and any G₀W₀, which are on the r²SCAN+rVV10 structures. Of the checks against measurements that bear on such cells, HSE06 passed 1 and missed none, as the members' records say. A doped cell is one arrangement in one shape of cell, either of which can decide the sign of a change."], "agreement": {"margin": 0.02, "all methods": {"on_each_pair's_order": {"agree": 2, "disagree": 0, "too_close_to_tell": 1}}}}]}